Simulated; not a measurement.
{"formula": "In3AlAs4", "space_group": "P-43m", "property": "core-level shift in X-ray photoemission", "of": {"line": "As 3d", "reference": "arsenic, in space group 166"}, "method": {"name": "r²SCAN without spin–orbit coupling, with a core electron taken out of one atom in a supercell of 32 atoms, and the valence electrons relaxed (ΔSCF). Our own script subtracts the reference crystal's result", "program": "VASP 6.6.1, with our DFT code and pydefect 0.10.1 for a charged supercell's images", "known_error": "In our tests on 31 lines of mostly covalent crystals with a gap and no oxygen or halogen, it missed the measured shifts by 0.3 eV on average, usually too high, and by about 0.9 in diamond, AlN and ZnS, while in ionic oxides most shifts were about 1 eV too high."}, "notes": ["The hole leaves the supercell charged. The screening part includes a correction of +0.20 eV for its periodic images, with the electrons' permittivity of 11.0 that our DFT code gives in r²SCAN.", "Counted from the valence band's top, as the known error's measurements of such crystals are too, a shift tells as much of that top as of the atom's charge. Counted from the Fermi level, as most spectra are, the line would lie higher by up to that top's real distance from the conduction band. The top is r²SCAN's, whose error differs between kinds of state, so a small shift between two crystals with unlike tops may be the functional's.", "A positive shift is a higher binding energy than the reference's. The initial-state part is from the level's depth in the ground state, and the screening part is positive where the hole is screened less well than in the reference. Satellites, vibrations and surfaces are left out.", "The level's depth is from the crystal's own cell, and the screening part from two runs of the supercell with the same settings, with the hole and without. There the hole's atom is a species of its own, and the others may have softer PAW files.", "The reference was calculated at its measured structure."], "caution": "Some of these results are doubtful; see the notes after them.", "structure": {"cell": {"a": 5.972}, "sites": [["In", "3c", 0, 0.5, 0.5], ["Al", "1a", 0, 0, 0], ["As", "4e", 0.2391, 0.2391, 0.2391]], "relaxed_in": "r²SCAN+rVV10", "starting_structure": "an ordered model of a disordered alloy, made by putting other elements into a structure from the Materials Project or the Crystallography Open Database and relaxing it with the learned potential PET-OMat"}, "values": {"binding_energy_from_the_valence_band_top_eV": 40.05, "binding_energy_shift_eV": -1.65, "initial_state_part_eV": -1.91, "screening_part_eV": 0.25, "counted_from": "the valence band's top", "reference_counted_from": "the Fermi level"}, "ground_state": {"method": "r²SCAN+rVV10", "program": "our DFT code", "energy_above_hull_meV_per_atom": 8, "magnetic_order": "none"}, "notes_on_the_results": {"notes": ["In the supercell of the reference, arsenic, the hole raises the Fermi level by 0.2 eV, so these energies may all be too low by up to that much.", "The remaining notes are on the crystal's structure and ground state.", "At its size, the gap in r²SCAN+rVV10 is typically 20 to 40% too narrow, by our tests, and can be under half the real one."]}, "run_times": {"this_property": ["Our DFT code, r²SCAN DFPT permittivity and Born charges with their ground state (8 atoms, 256 k-points, 256-point k-mesh for the density and further k-points of its own for the field's response): 22 s on 16 vCPUs (AMD EPYC).", "pydefect, image-charge correction: 1 s on 4 vCPUs (AMD EPYC).", "Its runs, timed or not, include those on its reference."]}}